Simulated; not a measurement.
{"formula": "Nb2Pd9Zn", "space_group": "P4/mmm", "property": "relaxed structure and formation energy", "method": {"name": "r²SCAN", "program": "dft", "known_error": "On alloys and other crystals with few anions or none in our tests, it missed measured formation enthalpies by 0.05 eV per atom and volumes by 1.5% on average. Its competing phases and elements may have used any of our builds. Put on one zero, their energies agreed within 0.13 meV per atom in nine of ten, but about one magnetic run in fifty ended in another state."}, "notes": ["A learned potential took the relaxation's first steps, and DFT finished it. No distortion of lower symmetry was looked for, except any that an order of spins or orbitals brings, so the crystal may be unstable against one.", "The hull is built from a list of measured and predicted phases of these elements, in the same method. Most of those were relaxed by a learned potential and then loosely by DFT, which in a few left the potential's cell as it was.", "In our tests the cohesive energies of 22 transition metals missed by 0.4 eV per atom on average, and a compound carries its elements' errors in proportion.", "The states at the Fermi level are averaged over about 0.1 eV.", "A label such as Pd1 counts that element's sites, in the structure's order.", "The formation energy is relative to bcc Nb, fcc Pd (ferromagnetic in r²SCAN, unlike the real metal; the moments lower that metal by about 10 meV per Pd atom) and hcp Zn.", "Our list of phases has no other structure of this formula, so none was compared."], "values": {"formation_energy_eV_per_atom": -0.433, "energy_above_hull_meV_per_atom": 16, "cohesive_energy_eV_per_atom": 4.7, "band_gap_eV": 0.0, "states_at_fermi_level_per_eV_per_atom": 0.22, "unenhanced_sommerfeld_coefficient_mJ_per_K2_per_mol_of_atoms": 0.53, "density_g_per_cm3": 11.12, "volume_Å3_per_atom": 15.05, "magnetic_order": "none", "dimensions_of_bonding": 3, "is_polar": false, "nearest_neighbours_Å": {"Nb–Pd": 2.68, "Pd–Pd": 2.75, "Pd–Zn": 2.77}, "neighbours": {"Nb": "12 Pd (4 at 2.68, 4 at 2.78 and 4 at 2.84 Å) [cuboctahedron]", "Pd1": "4 Zn at 2.77 Å and 8 Pd at 2.78 Å [cuboctahedron]", "Pd2": "8 Pd (4 at 2.75 and 4 at 2.77 Å) and 4 Nb at 2.84 Å [cuboctahedron]", "Pd3": "8 Pd (4 at 2.75 and 4 at 2.78 Å) and 4 Nb at 2.78 Å [cuboctahedron]", "Pd4": "2 Nb at 2.68 Å, 8 Pd (4 at 2.77 and 4 at 2.78 Å) and 2 Zn at 2.78 Å [cuboctahedron]", "Zn": "12 Pd (4 at 2.77 and 8 at 2.78 Å) [cuboctahedron]"}, "shortest_distances_of_other_pairs_Å": {"Nb–Zn": 3.81, "Nb–Nb": 3.92, "Zn–Zn": 3.92}, "lowest_mixture_of_other_formulas": [{"formula": "NbPd6Zn", "space_group": "P4/mmm", "share_of_atoms": 0.667, "formation_energy_eV_per_atom": -0.453, "structure_is_from": "Alexandria"}, {"formula": "NbPd3", "space_group": "Pmmn", "share_of_atoms": 0.333, "formation_energy_eV_per_atom": -0.442, "structure_is_from": "the Materials Project"}], "energy_above_that_mixture_meV_per_atom": 16}, "structure": {"cell": {"a": 3.92, "c": 11.748}, "sites": [["Nb", "2g", 0, 0, 0.3245], ["Pd", "1c", 0.5, 0.5, 0], ["Pd", "2e", 0, 0.5, 0.5], ["Pd", "2h", 0.5, 0.5, 0.3356], ["Pd", "4i", 0, 0.5, 0.1683], ["Zn", "1a", 0, 0, 0]], "relaxed_in": "r²SCAN", "before_relaxation": {"source": "a calculated one from the Alexandria database", "space_group": "P4/mmm", "cell": {"a": 3.955, "c": 11.872}, "sites": [["Nb", "2g", 0, 0, 0.3252], ["Pd", "1c", 0.5, 0.5, 0], ["Pd", "2e", 0, 0.5, 0.5], ["Pd", "2h", 0.5, 0.5, 0.3353], ["Pd", "4i", 0, 0.5, 0.1686], ["Zn", "1a", 0, 0, 0]]}}, "notes_on_the_results": {"notes": ["No lower state came from starting with parallel or opposed spins."]}, "run_times": {"relaxation_and_ground_state": ["The learned potential PET-MAD, first guess at the structure, which DFT may not use (12 atoms): 12 s on 4 vCPUs (Intel Xeon).", "r²SCAN single point, 10 runs (12 atoms): from 10 s (200 k-points, light settings) to 28 s (243 k-points, spin-polarised, light settings) on 4 vCPUs (AMD EPYC), summing to 3.3 min.", "r²SCAN single point, 4 runs (24 atoms, spin-polarised, light settings): from 15 s (100 k-points) to 22 s (128 k-points) on 16 vCPUs (AMD EPYC), summing to 71 s.", "r²SCAN relaxation (12 atoms, 196 k-points, 6 steps): 9 s on 16 vCPUs (AMD EPYC).", "r²SCAN single point with band energies (12 atoms, 256 k-points, bands at 126 k-points): 16 s on 16 vCPUs (AMD EPYC).", "Together these used 40 vCPU-minutes."]}}